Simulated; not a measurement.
{"step": "Ni(tmeda)Cl2* → Ni(CH3N(CH2)CH2CH2N(CH3)CH3)Cl2* + H*", "covered_by": "C2H5*, 9 in the cell, or 5.5 a nm²", "abbreviations": {"tmeda": "tetramethylethylenediamine, C6H16N2"}, "face": "NiAl(110)", "about": "Part of a network of reactions for the thermal atomic layer deposition of NiAl on itself. The slab was cut from the crystal at rev-vdW-DF2's lattice (a = 2.881 Å), and is 6.2 Å thick, with its lowest 50% of atoms held and Al and Ni outermost. In rev-vdW-DF2 it had the lowest surface energy of 8 endings of 5 low-index faces that aren't polar, each in its smallest cell, at chemical potentials midway between those of the film's equilibria with its two neighbouring solids. In rev-vdW-DF2's tests of this slab with Cl, CO and an adatom, a finer k-mesh than the energies' moved an energy of adsorption by up to 0.02 eV (1.2%), a wider cell (where the site was the same) by 0.01 eV (1.1%), and more held layers by 0.04 eV (2.9%), where the percentages are of those energies' mean size.", "method": "Plane-wave PAW DFT in our DFT code. rev-vdW-DF2 made the structures and vibrations, from starts that learned potentials proposed, and r²SCAN+rVV10, optB88-vdW and RPBE are single points on those structures. optB88-vdW is close kin to rev-vdW-DF2, so their agreement shows little. RPBE has no dispersion, so it binds large fragments too weakly, to the slab and to each other. A star marks what is adsorbed. Energies are electronic, with no zero-point energy unless they say so. PET-MAD ran with D3 dispersion. The slab is Al56Ni56, with its lowest 56 atoms held, in a cell of 1.64 nm² by 27.5 Å, with a dipole correction. Its k-mesh is 2×2 shifted for structures and 3×3 for energies, which are extrapolated from a Gaussian smearing of 0.2 eV. Each energy had a search for lower electronic states. rev-vdW-DF2's also tested for a magnet, and the other methods have spin only where it found one. In a bond or a structure the slab's atoms are marked (s) and the layer's (l), and z is from the slab's highest atom under the layer alone. Atoms count as bonded within 1.22 times the sum of their covalent radii plus 0.1 Å, and hollows of different stacking aren't told apart. Wavenumbers are with the slab held still, so by the reduced mass the stretch of a bond to one of its atoms is too low, by up to about half where that atom is much the lighter. The layer is held still too, so the stretch of a heavy atom's bond to one of its light atoms can be several times too low. The layer's copies are spectators, and whatever the equation names is added to them. Every structure has that same count, which stay whole on the slab but are arranged anew, and its energy is taken against the layer alone, as its own search arranged it, which needn't be the lowest way. What is added can squeeze the spectators into the rest of a small cell, which can cost more than on a wide face at this coverage. Only a metal atom that is added, bare or in a complex, may bond to spectators, and not if one of its ligands is their like. Any other bond to one counts as another species, and so as another step. Whether such a layer would form, or last at a process's temperature, isn't tested here. Each reactant and product is at its lowest found, in a cell of its own with the whole layer. But Ni(tmeda)Cl2* was sought by landing the free molecule, so a lower form may lie behind a barrier. A path may pass through such a form, and the values still count from the given one.", "the_layer_alone_in_rev-vdW-DF2": {"copies_by_their_bonds": {"C to 1 Al": 7, "C to 1 Al and 1 Ni": 2}}, "search": "The learned potential PET-MAD began 18 scans and 40 guesses with the bonds half made, tried tops in 80 further arrangements of the spectators, and refined the lowest. DFT tried 1 of its lowest paths, and a lower one may exist. Moves between sites, of the spectators too, are taken to be faster than the step.", "known_errors": ["Against 15 barriers of small molecules on Ru, Rh, Ir and NiAl, derived from measurements (three are those of functionals that match molecular beams, one of them RPBE), the mean absolute error was 0.41 eV (46% of the mean size) in rev-vdW-DF2, 0.50 (55%) in r²SCAN+rVV10, 0.35 (39%) in optB88-vdW and 0.16 (18%) in RPBE. On average rev-vdW-DF2 put the 7 from the gas 0.56 eV (77%) too low, the 5 splittings on the surface 0.29 eV (31%) too low and the 3 recombinations 0.28 eV (22%) too high. In rev-vdW-DF2, 29 differences between them of over 0.2 eV (0.87 on average) were 58% off, and 86% had the right sign. So rev-vdW-DF2 missed our pass mark (0.2 eV and 25%, with differences under 50% off and 85% right in sign). RPBE met it. Trends between faces are barely tested. No measured case had a halogen, a precursor or a large ligand, or was on Mo or a silicide.", "In all 26 whole reactions that were checked against tabulated enthalpies (of metal halides, carbonyls and RuO₄), all four methods put the way from the gaseous precursor to the film too far uphill, by a mean 1.6 to 1.9 eV a molecule (47% to 57% of the mean size). Their spread doesn't show this error, and how it's shared among the steps is unknown.", "That check is of clean faces. Among spectators only two values were checked, water's binding among O on Ru and CO's barrier to burning among O on Rh (with 0.44 of a layer, against the measured 0.5), and the mean absolute error was 0.18 eV (20% of the mean size) in rev-vdW-DF2, 0.33 (37%) in r²SCAN+rVV10, 0.18 (21%) in optB88-vdW and 0.27 (30%) in RPBE. These are too few for a pass.", "A lower arrangement may exist. A fragment that is no step's reactant has seldom had such a start.", "Of 161 random states and tops on covered faces, a search twice as long from another seed found one lower by over 0.1 eV for 29 (18%), by 1.12 eV at most, and only a higher one for 25. It found one for 1 of the 2 that had none.", "In 14 random cases with no spin in the narrower cells, VASP's r²SCAN+rVV10 gave the saddles' heights over their two ends within 0.008 eV of this program's on average (1.0% of their mean size), and 0.04 eV at worst."], "outcome": "The top is a saddle that was converged on DFT's forces, with a negative curvature along its mode. DFT relaxations from its two sides gave the structures before and after it. Those could stop at 0.05 eV/Å, so either may be a shelf and no true minimum.", "top_above_the_reactants_eV": {"covered": {"rev-vdW-DF2": 1.72, "r²SCAN+rVV10": 1.83, "optB88-vdW": 1.76, "RPBE": 1.85, "range": "0.13 eV, 7% of their mean size (0.11 eV without RPBE)"}, "clean": {"rev-vdW-DF2": 1.34, "r²SCAN+rVV10": 1.31, "optB88-vdW": 1.43, "RPBE": 1.69}}, "top_above_the_free_molecule_eV": {"covered": {"rev-vdW-DF2": 0.74, "r²SCAN+rVV10": 1.09, "optB88-vdW": 0.52, "RPBE": 3.33, "range": "2.81 eV, 198% of their mean size (0.57 eV without RPBE)", "signs": "agree"}, "clean": {"rev-vdW-DF2": -0.27, "r²SCAN+rVV10": -0.14, "optB88-vdW": -0.33, "RPBE": 1.6}}, "rise_of_the_top_from_the_clean_face_eV": {"rev-vdW-DF2": 1.01, "r²SCAN+rVV10": 1.23, "optB88-vdW": 0.85, "RPBE": 1.72, "range": "0.87 eV, 72% of their mean size (0.38 eV without RPBE)", "signs": "agree"}, "rates": {"about": "By transition-state theory, at kT/h over the highest in free energy of the top and the two sides, with no tunnelling, diffusion or count of equivalent paths. Where two fragments meet, a constant is per site, and is to be multiplied by both coverages. The adsorbate's atoms vibrate harmonically on a rigid slab, with imaginary modes and those under 50 cm⁻¹ raised to that, which understates the entropy of what is loosely bound. They leave out the layer's own vibrations and the entropy of its arrangements. The products apart have no energy here, so no rise to them is counted.", "°C": [200, 300, 400], "forward": {"rev-vdW-DF2_zero_point_change_to_the_top_eV": -0.17, "rev-vdW-DF2_prefactor_over_the_top_at_300_°C_per_s": "8.0e+12", "log10_rate_constant_per_s": {"rev-vdW-DF2": [-3.7, -0.7, 1.4], "r²SCAN+rVV10": [-4.8, -1.7, 0.5], "optB88-vdW": [-4.1, -1.1, 1.1], "RPBE": [-5.0, -1.9, 0.4], "range": [1.3, 1.2, 1.0], "range_without_RPBE": [1.1, 1.0, 0.9]}}, "from_the_gas": {"about": "Of an ideal gas that is trapped at every collision, and then either leaves or takes this step, on 15 sites a nm². It assumes a free way to where the path begins, which may be a ready hole in the layer, so the real chance may be orders of magnitude lower.", "collisions_per_site_and_s_at_10_Pa": [5200.0, 4700.0, 4300.0], "log10_chance_per_collision_if_the_way_in_is_free": {"rev-vdW-DF2": [-11.2, -9.9, -8.9], "r²SCAN+rVV10": [-14.9, -13.0, -11.6], "optB88-vdW": [-8.9, -8.0, -7.3], "RPBE": [-38.7, -32.6, -28.3], "range": [29.8, 24.6, 21.0], "range_without_RPBE": [6.0, 5.0, 4.3]}}}, "in_rev-vdW-DF2": {"apart": {"Ni(tmeda)Cl2*": "Cl to 1 Al; Cl to 1 Ni"}, "along_the_path": {"before": {"eV_against_the_top_on_the_structures_mesh": -1.54, "parting_C2–H5_Å": 1.1, "bonded": "Cl to 1 Al; Cl to 1 Ni"}, "top": {"eV_against_the_top_on_the_structures_mesh": 0.0, "parting_C2–H5_Å": 1.65, "bonded": "Cl to 1 Al; Cl to 1 Ni"}, "after": {"eV_against_the_top_on_the_structures_mesh": -0.53, "parting_C2–H5_Å": 2.51, "bonded": "H to 1 Al; Cl to 1 Al; Cl to 1 Ni"}}, "at_the_top": {"bonds_to_the_slab_Å": {"Cl26–Al(s)": [2.33], "Cl27–Ni(s)": [2.31]}, "own_bonds_Å": {"Ni1–C2": 1.94, "Ni1–H5": 1.49, "Ni1–N6": 2.13, "C2–N6": 1.44, "N6–C7": 1.46, "N6–C11": 1.46, "C11–C14": 1.52, "Ni1–N17": 2.19, "C14–N17": 1.47, "N17–C18": 1.47, "N17–C22": 1.47, "Ni1–Cl26": 2.45, "Ni1–Cl27": 2.31}, "bader_charge_e": -0.63, "bader_charges_e": {"Ni1": 0.63, "C2": 0.22, "N6": -1.01, "C7": 0.33, "C11": 0.35, "C14": 0.32, "N17": -0.94, "C18": 0.31, "C22": 0.31, "Cl26": -0.75, "Cl27": -0.59}, "work_function_eV": {"the_layer_alone": 4.02, "with_it": 2.97}, "moment_of_the_cell_μB": 0.9, "wavenumbers_cm-1": "601i 45 62 73 74 80 87 98 108 143 148 158 175 182 204 207 220 222 243 258 283 296 330 375 381 426 435 450 484 551 601 772 781 829 920 945 1005 1015 1035 1041 1057 1082 1105 1132 1148 1158 1212 1230 1247 1271 1284 1342 1366 1389 1404 1415 1426 1429 1430 1435 1437 1446 1447 1457 1465 1876 2861 2865 2871 2880 2882 2963 2970 2987 2989 3008 3018 3040 3053 3058 3071", "to_the_nearest_spectators_Å": ["H19–H(l) 2.09", "H5–H(l) 2.13", "H4–H(l) 2.27"], "structure_Å": "Ni1 0.00 0.00 3.42; C2 -0.34 -1.69 4.31; H3 -1.28 -1.64 4.87; H4 -0.18 -2.70 3.92; H5 -0.40 -1.25 2.71; N6 0.80 -1.17 5.01; C7 2.04 -1.94 4.92; H8 2.20 -2.25 3.88; H9 2.89 -1.31 5.22; H10 2.00 -2.84 5.57; C11 0.56 -0.55 6.31; H12 0.22 -1.31 7.05; H13 1.52 -0.16 6.67; C14 -0.47 0.56 6.21; H15 -0.48 1.14 7.16; H16 -1.48 0.14 6.09; N17 -0.21 1.44 5.06; C18 1.05 2.18 5.23; H19 1.17 2.87 4.39; H20 1.04 2.76 6.18; H21 1.90 1.49 5.23; C22 -1.33 2.39 4.93; H23 -1.17 3.03 4.05; H24 -1.40 3.03 5.84; H25 -2.27 1.84 4.80; Cl26 2.04 0.24 2.09; Cl27 -0.97 1.42 1.88; Al(s) 1.71 0.37 -0.21; Ni(s) -0.64 1.26 -0.41; H(l) 0.63 3.63 2.52; H(l) -1.83 -2.78 2.32; H(l) 1.11 -3.28 2.14"}}, "notes": ["Each method takes the free molecule at its own lowest spin, with 0 unpaired electrons in rev-vdW-DF2, but 2 in r²SCAN+rVV10 and 2 in RPBE. On the surface they all began from rev-vdW-DF2's spin, so one that favours another may bind it too weakly, by up to several tenths of an eV.", "In RPBE the reactant lies above the free molecule at this structure, so barriers and rates from that state mean little there."], "run_times": ["a search for a fragment's layers with the learned potential PET-MAD (238 atoms): 16,288 s on 16 vCPUs (Intel Xeon).", "anneals by molecular dynamics, and relaxations with a learned potential, and not DFT (175 atoms): 123 s on one shared H100.", "relaxations with a learned potential, and not DFT (175 atoms): 2 s on one shared H100.", "rev-vdW-DF2 relaxation of a slab in our DFT code, 5 runs (175 atoms): 317 to 703 s each on 16 vCPUs (AMD EPYC, Intel Xeon).", "rev-vdW-DF2 single point on a slab in our DFT code, with a search for lower electronic states, 3 runs (175 atoms): 96 to 1,097 s each on 16 vCPUs (AMD EPYC, Intel Xeon).", "a search for a fragment's poses with the learned potential PET-MAD (139 atoms): 612 s on 16 vCPUs (AMD EPYC).", "a search for a step's saddles with the learned potential PET-MAD, 2 runs (139 to 202 atoms): 2,435 to 4,300 s each on 16 vCPUs (AMD EPYC).", "a search for a fragment's poses among spectators with the learned potential PET-MAD (202 atoms): 984 s on 16 vCPUs (AMD EPYC).", "rev-vdW-DF2 search for a saddle and its ends in our DFT code, with the learned potential PET-MAD choosing the steps (202 atoms): 3,938 s on 16 vCPUs (Intel Xeon).", "r²SCAN+rVV10 single point on a slab in our DFT code, with a search for lower electronic states (175 atoms): 665 s on 16 vCPUs (Intel Xeon).", "optB88-vdW single point on a slab in our DFT code, with a search for lower electronic states (175 atoms): 132 s on 16 vCPUs (Intel Xeon).", "RPBE single point on a slab in our DFT code, with a search for lower electronic states (175 atoms): 245 s on 16 vCPUs (Intel Xeon).", "rev-vdW-DF2 single point on a slab in our DFT code, with a search for lower electronic states (202 atoms): 271 s on 32 vCPUs (AMD EPYC).", "r²SCAN+rVV10 single point on a slab in our DFT code, with a search for lower electronic states (202 atoms): 1,271 s on 32 vCPUs (Intel Xeon).", "optB88-vdW single point on a slab in our DFT code, with a search for lower electronic states (202 atoms): 563 s on 32 vCPUs (Intel Xeon).", "RPBE single point on a slab in our DFT code, with a search for lower electronic states (202 atoms): 407 s on 32 vCPUs (Intel Xeon).", "rev-vdW-DF2 force constants of an adsorbate by finite differences in our DFT code, 5 runs (202 atoms): 1,690 to 5,307 s each on 16 vCPUs (AMD EPYC, Intel Xeon)."]}